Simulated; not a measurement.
{"material": "amorphous Hf₀.₅Si₀.₅O₁.₂₂N₀.₅₂ on 4H-SiC", "family": "amorphous insulators on GaN and silicon carbide", "design": {"channel": "4H-SiC", "host": "Si", "guest": "Hf", "share": 0.5, "nitrogen": 0.3}, "what": "one cell of amorphous Hf₀.₅Si₀.₅O₁.₂₂N₀.₅₂", "formula": "Hf21N22O51Si21", "method": "Quenched from the melt with the learned potential PET-MAD, which also gave the vibrations, and relaxed with its cell in r²SCAN (our DFT code). The gap with vibrations is from one snapshot, so its difference from the gap at rest is noisy. A gap is at Γ. It passes over one filled level for every 20 anions, and up to as many empty ones that are spread over fewer than ten atoms. The optical permittivity is from r²SCAN in VASP.", "check_against_measurements": {"summary": "Barriers for holes were compared with 18 photoemission values from three groups, mostly of simple oxides on GaN. A change of insulator within one group's values was 0.63 eV off, against 1.03 eV for predicting no change, but among the metal oxides alone it was hardly better than predicting no change. Barriers for electrons failed the same check (1.6 eV off, no better than no change), and oxynitrides, the interface's own dipole and the other properties are unchecked.", "properties": {"barrier for holes": {"bar": "missed, with an error in a change of 0.63 eV, where 0.5 was allowed and predicting no change gives 1.03", "least_change_taken_as_resolved": "0.65 eV"}}, "failed": {"barrier for electrons": "an error in a change of 1.63 eV, against a bar of 0.50 and 1.60 for predicting no change"}}, "known_limit": "Against 12 measured cases on GaN and SiC, ten of this method's conduction edges were within about 0.8 eV, as often high as low. MgO's was about 3 eV too low, and that of an oxide of Al and Ti 1.5 eV too high. So a change in the barrier for electrons between insulators was no better than predicting none.", "caveats": ["By our own rule, a cell is partly crystallised if its cations' strongest Bragg peak is over half a perfect crystal's. Glassy ones have 0.15 to 0.4 of it, and some lie between.", "The hybrid's gaps of these glasses can miss those of real films by about 2 eV either way. Silica's is 9.9 eV against a measured 8.9 (Afanas'ev and Stesmans, 2000), and MgO's barriers on GaN are 2.3 eV for holes and 0.1 for electrons, against a measured 1.2 and 2.8 (Supardan and colleagues, 2019)."], "quench_ps": 14.4, "partly_crystallised": false, "density_g_cm3": 6.263, "optical_permittivity_zz": 3.817, "gap_ev": {"r2scan": 3.764, "hse06": 4.542, "dielectric_dependent_pbe0": 5.407, "dielectric_dependent_pbe0_with_vibrations": 5.342}, "cations": {"Hf": {"anions_around": 6.286, "median_bond_angstrom": 2.157}, "Si": {"anions_around": 4.0, "median_bond_angstrom": 1.676}}, "largest_force_left_ev_angstrom": 0.021, "structure_from_learned_potential": {"lattice_angstrom": [[11.32, 0.0, 0.0], [0.0, 11.32, 0.0], [0.0, 0.0, 11.32]], "sites_fractional": [["N", 0.0293, 0.065, 0.0032], ["Hf", 0.2701, 0.9743, 0.6714], ["N", 0.4431, 0.0509, 0.9354], ["N", 0.2476, 0.5414, 0.5461], ["Hf", 0.7545, 0.6849, 0.5998], ["O", 0.3304, 0.1085, 0.2812], ["Si", 0.278, 0.0185, 0.374], ["Si", 0.9812, 0.0959, 0.6166], ["Si", 0.2938, 0.6043, 0.8782], ["O", 0.3171, 0.0734, 0.5055], ["O", 0.4858, 0.508, 0.5941], ["Hf", 0.5256, 0.396, 0.0543], ["O", 0.0755, 0.9792, 0.6019], ["Si", 0.8269, 0.9332, 0.3171], ["O", 0.7611, 0.9639, 0.9679], ["O", 0.1096, 0.7118, 0.4278], ["Hf", 0.3738, 0.7037, 0.603], ["Si", 0.2278, 0.4012, 0.6158], ["N", 0.0107, 0.4935, 0.4329], ["Si", 0.2173, 0.7947, 0.0916], ["N", 0.0428, 0.1447, 0.7496], ["N", 0.3179, 0.3191, 0.5245], ["O", 0.6116, 0.9481, 0.1452], ["O", 0.7995, 0.4884, 0.3421], ["O", 0.6708, 0.6493, 0.2467], ["Si", 0.0677, 0.0344, 0.8555], ["O", 0.5702, 0.0586, 0.35], ["N", 0.212, 0.9918, 0.8417], ["Si", 0.3961, 0.1917, 0.5602], ["N", 0.628, 0.1262, 0.8165], ["O", 0.7611, 0.2795, 0.4897], ["Si", 0.9767, 0.6677, 0.101], ["N", 0.2714, 0.7086, 0.2095], ["O", 0.3922, 0.6684, 0.4184], ["O", 0.8496, 0.894, 0.1814], ["O", 0.5714, 0.4686, 0.3791], ["O", 0.321, 0.8831, 0.386], ["Hf", 0.6383, 0.3969, 0.5382], ["Si", 0.3622, 0.767, 0.3118], ["N", 0.824, 0.4234, 0.9666], ["O", 0.5988, 0.9904, 0.5719], ["Hf", 0.687, 0.1117, 0.4836], ["Si", 0.966, 0.4597, 0.9396], ["N", 0.3515, 0.4828, 0.947], ["Hf", 0.9358, 0.916, 0.0197], ["Hf", 0.616, 0.0696, 0.0041], ["Si", 0.7724, 0.3366, 0.0858], ["O", 0.6178, 0.7049, 0.0013], ["O", 0.845, 0.7032, 0.0402], ["O", 0.5321, 0.2237, 0.5116], ["N", 0.0799, 0.4125, 0.654], ["Hf", 0.9269, 0.3681, 0.5451], ["O", 0.0249, 0.5456, 0.0396], ["O", 0.2953, 0.4283, 0.2905], ["Si", 0.5691, 0.8786, 0.6513], ["Hf", 0.3856, 0.4776, 0.4324], ["O", 0.6581, 0.878, 0.7606], ["O", 0.1701, 0.5889, 0.8096], ["O", 0.0999, 0.2065, 0.2444], ["O", 0.9523, 0.5433, 0.8209], ["Hf", 0.6937, 0.7754, 0.1327], ["Hf", 0.0116, 0.8177, 0.5347], ["O", 0.4587, 0.5255, 0.1571], ["Hf", 0.257, 0.3239, 0.9233], ["Si", 0.4739, 0.1427, 0.819], ["N", 0.2771, 0.9242, 0.0785], ["N", 0.1933, 0.3696, 0.0871], ["N", 0.0451, 0.3326, 0.9064], ["O", 0.4432, 0.281, 0.8733], ["O", 0.1377, 0.0083, 0.3705], ["O", 0.2445, 0.162, 0.0098], ["Si", 0.909, 0.5803, 0.3622], ["O", 0.4264, 0.8717, 0.6778], ["Si", 0.6722, 0.5102, 0.2764], ["Hf", 0.7761, 0.0076, 0.7789], ["N", 0.6762, 0.4238, 0.1588], ["O", 0.7752, 0.5004, 0.5737], ["O", 0.2307, 0.802, 0.6176], ["O", 0.3908, 0.6307, 0.772], ["O", 0.7305, 0.6374, 0.7623], ["Hf", 0.2926, 0.5367, 0.1283], ["N", 0.005, 0.2025, 0.5084], ["Hf", 0.0046, 0.1137, 0.3584], ["Hf", 0.4692, 0.448, 0.7744], ["O", 0.8687, 0.3297, 0.7206], ["Hf", 0.0494, 0.2307, 0.0756], ["N", 0.3901, 0.1285, 0.6969], ["Hf", 0.724, 0.5894, 0.9216], ["O", 0.2918, 0.3888, 0.7452], ["O", 0.2669, 0.6875, 0.991], ["N", 0.6013, 0.4618, 0.8966], ["O", 0.868, 0.81, 0.6351], ["Si", 0.5763, 0.936, 0.2859], ["O", 0.8662, 0.6882, 0.4481], ["O", 0.5802, 0.7496, 0.582], ["Si", 0.297, 0.0222, 0.9742], ["O", 0.6994, 0.8719, 0.3417], ["O", 0.9496, 0.6351, 0.2365], ["O", 0.4925, 0.8202, 0.2715], ["N", 0.0627, 0.786, 0.0731], ["Si", 0.11, 0.5879, 0.4965], ["O", 0.8497, 0.1786, 0.8711], ["N", 0.8334, 0.0661, 0.6156], ["Hf", 0.708, 0.2981, 0.8444], ["O", 0.4307, 0.271, 0.1268], ["O", 0.6025, 0.3439, 0.702], ["Hf", 0.2835, 0.2645, 0.2113], ["O", 0.0404, 0.6405, 0.6231], ["O", 0.9404, 0.9132, 0.3987], ["N", 0.6672, 0.2444, 0.0236], ["Si", 0.0619, 0.5442, 0.729], ["O", 0.8167, 0.0774, 0.338], ["O", 0.8902, 0.2743, 0.1397], ["Si", 0.9574, 0.2528, 0.8073], ["O", 0.9563, 0.9367, 0.8348]]}, "structure_after_r2scan": {"lattice_angstrom": [[11.121, -0.049, -0.006], [-0.049, 11.158, 0.116], [-0.006, 0.116, 11.673]], "sites_fractional": [["N", 0.0267, 0.0624, 0.999], ["Hf", 0.2691, 0.9717, 0.6774], ["N", 0.4418, 0.0478, 0.9307], ["N", 0.2476, 0.5418, 0.547], ["Hf", 0.7609, 0.6869, 0.5959], ["O", 0.3316, 0.1115, 0.2952], ["Si", 0.2855, 0.0159, 0.3861], ["Si", 0.9841, 0.0994, 0.6221], ["Si", 0.2951, 0.6134, 0.8758], ["O", 0.3284, 0.066, 0.5126], ["O", 0.4849, 0.5155, 0.5909], ["Hf", 0.5244, 0.388, 0.0498], ["O", 0.0808, 0.9834, 0.6116], ["Si", 0.8284, 0.9342, 0.3158], ["O", 0.7532, 0.9586, 0.9702], ["O", 0.1126, 0.711, 0.4255], ["Hf", 0.3772, 0.7003, 0.5963], ["Si", 0.2273, 0.4012, 0.619], ["N", 0.0083, 0.4908, 0.436], ["Si", 0.2182, 0.7965, 0.091], ["N", 0.044, 0.1462, 0.7537], ["N", 0.3134, 0.317, 0.5289], ["O", 0.6127, 0.9597, 0.1504], ["O", 0.7947, 0.4808, 0.3423], ["O", 0.6673, 0.6435, 0.2398], ["Si", 0.0656, 0.0305, 0.8572], ["O", 0.5677, 0.0569, 0.3562], ["N", 0.2094, 0.9796, 0.8432], ["Si", 0.3955, 0.1912, 0.5657], ["N", 0.6273, 0.1305, 0.8176], ["O", 0.7606, 0.2807, 0.4971], ["Si", 0.975, 0.6646, 0.1052], ["N", 0.2733, 0.7067, 0.2045], ["O", 0.3921, 0.6642, 0.4122], ["O", 0.8504, 0.9009, 0.1831], ["O", 0.5661, 0.4627, 0.3769], ["O", 0.3305, 0.8796, 0.383], ["Hf", 0.635, 0.3995, 0.5395], ["Si", 0.3634, 0.7634, 0.3066], ["N", 0.8217, 0.4309, 0.9678], ["O", 0.5958, 0.993, 0.5748], ["Hf", 0.6882, 0.1115, 0.4856], ["Si", 0.9664, 0.4642, 0.9399], ["N", 0.3483, 0.4879, 0.9428], ["Hf", 0.9305, 0.9126, 0.0208], ["Hf", 0.6122, 0.0709, 0.0045], ["Si", 0.7727, 0.3377, 0.0828], ["O", 0.6136, 0.7097, 0.9993], ["O", 0.8416, 0.7033, 0.0461], ["O", 0.5325, 0.2254, 0.5165], ["N", 0.0787, 0.4135, 0.6597], ["Hf", 0.9253, 0.3677, 0.551], ["O", 0.0271, 0.5465, 0.0393], ["O", 0.2976, 0.427, 0.2897], ["Si", 0.5689, 0.8784, 0.6532], ["Hf", 0.3819, 0.4748, 0.43], ["O", 0.6601, 0.8781, 0.7586], ["O", 0.1716, 0.5991, 0.8043], ["O", 0.1021, 0.1916, 0.2401], ["O", 0.9541, 0.5493, 0.8227], ["Hf", 0.6836, 0.7762, 0.1311], ["Hf", 0.0288, 0.8242, 0.5318], ["O", 0.458, 0.5174, 0.1493], ["Hf", 0.2533, 0.3268, 0.9193], ["Si", 0.4717, 0.1445, 0.819], ["N", 0.2774, 0.9296, 0.0804], ["N", 0.1975, 0.3633, 0.0871], ["N", 0.0455, 0.336, 0.9083], ["O", 0.4421, 0.2832, 0.8734], ["O", 0.1425, 0.0025, 0.3939], ["O", 0.2389, 0.1605, 0.9903], ["Si", 0.905, 0.5764, 0.3616], ["O", 0.4247, 0.867, 0.68], ["Si", 0.668, 0.5021, 0.2734], ["Hf", 0.7755, 0.0127, 0.7836], ["N", 0.6731, 0.4145, 0.1604], ["O", 0.7771, 0.5011, 0.5735], ["O", 0.2281, 0.8034, 0.6065], ["O", 0.3926, 0.6366, 0.7688], ["O", 0.7319, 0.6398, 0.7573], ["Hf", 0.2919, 0.5365, 0.12], ["N", 0.0087, 0.2029, 0.511], ["Hf", 0.0092, 0.1108, 0.3665], ["Hf", 0.4701, 0.4546, 0.7724], ["O", 0.8672, 0.3335, 0.7257], ["Hf", 0.0531, 0.2251, 0.075], ["N", 0.3858, 0.1308, 0.7007], ["Hf", 0.7216, 0.5976, 0.9156], ["O", 0.2929, 0.3909, 0.7445], ["O", 0.2687, 0.6945, 0.9872], ["N", 0.5996, 0.4652, 0.8958], ["O", 0.8793, 0.8109, 0.6239], ["Si", 0.5769, 0.9387, 0.2862], ["O", 0.8584, 0.6854, 0.4397], ["O", 0.5813, 0.7518, 0.5815], ["Si", 0.2945, 0.0193, 0.9689], ["O", 0.6994, 0.8709, 0.3417], ["O", 0.9505, 0.6252, 0.2363], ["O", 0.4958, 0.8179, 0.2622], ["N", 0.0617, 0.7857, 0.0768], ["Si", 0.1083, 0.5867, 0.4964], ["O", 0.8495, 0.1798, 0.8724], ["N", 0.8335, 0.068, 0.6226], ["Hf", 0.7078, 0.303, 0.8421], ["O", 0.4312, 0.257, 0.1241], ["O", 0.6014, 0.3506, 0.702], ["Hf", 0.2876, 0.2641, 0.2153], ["O", 0.0388, 0.6401, 0.619], ["O", 0.9438, 0.9153, 0.397], ["N", 0.6676, 0.2461, 0.0184], ["Si", 0.0617, 0.5479, 0.7287], ["O", 0.8178, 0.0801, 0.3423], ["O", 0.8927, 0.2738, 0.1328], ["Si", 0.9596, 0.2559, 0.8099], ["O", 0.9506, 0.9329, 0.8393]]}, "run_times": ["r²SCAN and HSE06 on the channel's crystal in our DFT code (8 atoms): 8 s on 16 vCPUs (Intel Xeon).", "melt, quench and vibrations of the glass with PET-MAD, 6 runs (115 atoms): 854 to 1,051 s each on 4 vCPUs (Intel Xeon).", "r²SCAN relaxation of the glass in our DFT code, 6 runs (115 atoms): 236 to 653 s each on 16 vCPUs (AMD EPYC, Intel Xeon).", "levels of the glass in our DFT code, once with HSE06 and twice with dielectric-dependent PBE0, 6 runs (115 atoms): 371 to 862 s each on 16 vCPUs (AMD EPYC, Intel Xeon).", "melt and quench of the insulator on the channel with PET-MAD, 10 runs (288 atoms): 654 to 2,501 s each on 16 vCPUs (AMD EPYC, Intel Xeon).", "r²SCAN relaxation of the stack in our DFT code, 10 runs (384 atoms): 278 to 781 s each on 16 vCPUs (AMD EPYC, Intel Xeon)."]}